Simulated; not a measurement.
{"formula": "Na2InPuF8", "space_group": "Pmmm", "property": "refractive index and optical absorption", "method": {"name": "r²SCAN by independent particles, moved to HSE06's gap, without excitons, local fields, phonons or spin–orbit coupling", "program": "dft", "known_error": "In our test on PbTe, whose gap spin–orbit coupling nearly closes, this method falsely made it a solar cell of 28% efficiency."}, "notes": ["Spin–orbit coupling, which is left out, splits a partly filled f shell, and may change the gap and this spectrum markedly.", "The onsets share the error of HSE06's gap. We have no test on such magnets, and in our tests on four magnetic dioxides of actinides HSE06 missed the measured gap by 0.3 eV on average.", "Coordinates of k are in the reciprocal axes of the conventional cell.", "The remaining notes are on the crystal's structure and ground state.", "A partly filled 5f shell has several states in r²SCAN, and a calculation can end in one that is up to 0.1 eV per atom above the lowest, with another gap and another ranking of the magnetic orders.", "r²SCAN puts the filled 5f levels of plutonium too high and the empty ones too low, so the real gap may be much wider than r²SCAN's, as it was by 1.5 to 2 eV in our tests of three dioxides.", "The ground state's two gaps alone don't show whether spin–orbit coupling has inverted the bands.", "With spin–orbit coupling a gap in r²SCAN is usually too narrow, unless the bands are inverted, so it needn't be nearer the real one than the gap without.", "r²SCAN can choose the wrong magnetic order, or give one to a crystal that really has none."], "caution": "Some of these results are doubtful; see the notes after them.", "values": {"refractive_index_at_long_wavelengths": 1.52, "electronic_permittivity": 2.3, "refractive_index_at_589_nm": 1.53, "refractive_index_at_589_nm_by_polarisation": {"along a": 1.55, "along b": 1.5, "along c": 1.55}, "birefringence_at_long_wavelengths": 0.04, "birefringence_at_589_nm": 0.047, "abbe_number": null, "onset_of_direct_absorption_at_1_per_μm_eV": 5.11, "onset_above_band_gap_eV": 2.45, "onset_of_direct_absorption_at_10_per_μm_eV": 5.56, "direct_absorption_at_589_nm_per_μm": 0, "efficiency_of_an_ideal_solar_cell_0.5_μm_thick_by_direct_absorption_percent": 3.6}, "structure": {"cell": {"a": 3.808, "b": 5.48, "c": 7.589}, "sites": [["Na", "2q", 0, 0, 0.233], ["In", "1f", 0.5, 0.5, 0], ["Pu", "1h", 0.5, 0.5, 0.5], ["F", "2m", 0, 0.2787, 0], ["F", "2n", 0, 0.2491, 0.5], ["F", "4v", 0.5, 0.2671, 0.2333]], "relaxed_in": "r²SCAN", "starting_structure": "a calculated one from the Alexandria database"}, "ground_state": {"method": "r²SCAN", "program": "dft", "energy_above_hull_meV_per_atom": 35, "magnetic_order": "ferromagnetic", "kind_of_order_is_decided_in_this_method": false}, "notes_on_the_results": {"notes": ["Spin–orbit coupling takes much of r²SCAN's gap, so this spectrum, which lacks it, may be far from the real one.", "Every transition is moved up by 2.14 eV, which makes the least direct gap 2.68 eV, as in HSE06. That is also its band gap, to within 0.02 eV.", "The transition across r²SCAN's least direct gap, at the zone-boundary point k = (0.5, 0.5, 0), is forbidden or nearly so: its Kane energy 2|p|²/m is under 0.01 eV. No transition at that point up to 3.0 eV higher has a mean Kane energy of 1 eV.", "Direct absorption that is under 1 per μm, but can still matter in a thick piece, begins at the least direct gap of 2.68 eV.", "Some polarisation reaches 1 per μm at 2.87 eV, but from 3.73 to 4.37 eV none does, and only at 6.09 eV do they all. By axis, it is first reached at 5.17 eV along a, 6.09 eV along b and 2.88 eV along c. In between, the strongest absorption falls back to 0.46 per μm, at 4.21 eV.", "Up to 10 eV, the mean ε₂, smoothed by 0.1 eV, has peaks of 0.51 at 5.6 eV and 1.3 at 9.1 eV.", "The mean index rises by 0.0151 from 656 to 486 nm, for an Abbe number of 35.2, which doesn't count, since the crystal absorbs at or near those wavelengths.", "Sunlight (AM1.5G) offers 4.4 mA/cm² above the band gap of 2.66 eV, of which a film 500 nm thick on a mirror, with no reflection at its front, absorbs 1.7. With only the radiative loss of a perfect absorber with that gap, a film's efficiency would be 3.6%. That is as uncertain as the absorption near the edge.", "The shift exceeds the gap that it corrects, so the strength of the absorption near the edge is uncertain. Where that absorption is strong, the index is uncertain too, even at long wavelengths. In a magnet one shift for all transitions is crude, and those within an ion's own shell, which colour many such crystals, are missing. With Pu, spin–orbit coupling could lower the edge by anything from almost nothing to about 1.2 eV, and no value from this spectrum is corrected for that. If p, d or f levels of Pu form a band edge, spin–orbit coupling mixes them, which can brighten a weak or forbidden transition, though not one that parity forbids, and can shrink the spread between polarisations. r²SCAN misplaces the f levels of Pu, so the transitions from or to them are unreliable.", "A weaker band lies below the main absorption, and the onset at 1 per μm may be either's.", "The remaining notes are on the crystal's structure and ground state.", "The ground state's moments on plutonium are the spins alone, without the orbital moments that spin–orbit coupling brings. The real moments on plutonium, and their order, may be quite different, or they may vanish.", "The magnetic order is undecided, since the lowest states are too close to rank with confidence.", "The magnetic order is in doubt, since the runs that ranked the orders may have filled the orbitals differently."]}, "run_times": {"this_property": ["HSE06 single point with band energies, 2 runs (12 atoms, 54 k-points, bands at 6 k-points, spin-polarised): 3.3 to 4.5 min each on 16 vCPUs (Intel Xeon).", "PBEsol+U single point, 2 runs (12 atoms, 16 k-points, spin-polarised): 23 to 26 s each on 4 vCPUs (Intel Xeon).", "PBEsol+U search for the lowest filling of the orbitals (12 atoms, 16 k-points, spin-polarised, light settings): 3.9 min on 4 vCPUs (Intel Xeon).", "r²SCAN single point with independent-particle optics, 2 runs (12 atoms, 240 k-points, spin-polarised): 5.0 min (1 k-point for the optics, 28 empty bands) and 48 min (48 empty bands, k·p interpolation between the k-points) on 4 vCPUs (Intel Xeon).", "Together these used 6.0 vCPU-hours."]}}